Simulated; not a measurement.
{"formula": "Zr6AlC4", "space_group": "Cmcm", "property": "orbital make-up of the electronic states", "method": {"name": "r²SCAN, with Löwdin's projections of the states", "program": "our DFT code", "known_error": "In our tests on 61 crystals, our DFT code and VASP agreed within 0.05 eV on a centre and 1 point on a share nine times in ten, but another choice of orbitals often changes a share by 10 to 60% of itself, and typically moves a centre by 0.1 eV, or by 0.3 for an early metal's d and 0.7 for a metal's p."}, "notes": ["Our DFT code projects the states on free atoms' orbitals, made orthogonal by Löwdin's method, and our own script averages over energy, so counts and shares are approximate.", "A shell's centre is the mean energy of the middle 80% of its filled states, over all its element's atoms, and its marks are the means around their 10% and 90% points. Its count includes its share of the bonds, so a formally empty shell has one too.", "Energies are from the Fermi level, and states are counted down to −17 eV. A shell may have gaps between its marks, so its centre is a mean and needn't be a level. Weight in a distant band can pull a mark far out, and the centre too.", "Densities of states are of both spins, and are converged to about 5%, except beside narrow peaks and in dips. Those at the Fermi level are averaged over about 0.1 eV, so beside a steep edge they take in its tail.", "The rest of the states lies in shells that aren't named, such as most elements' outer s, or in no orbital, as between the atoms. Most metals' empty p shells aren't projected on, so their neighbours' counts and shares take in part of that weight."], "structure": {"cell": {"a": 3.387, "b": 11.267, "c": 17.746}, "sites": [["Zr", "4a", 0, 0, 0], ["Zr", "4c", 0, 0.1442, 0.25], ["Zr", "8f", 0, 0.2745, 0.5779], ["Zr", "8f", 0, 0.4627, 0.1481], ["Al", "4c", 0, 0.839, 0.25], ["C", "8f", 0, 0.0889, 0.1218], ["C", "8f", 0, 0.3611, 0.0396]], "relaxed_in": "r²SCAN", "starting_structure": "a calculated one from the Alexandria database"}, "values": {"filled_shells": {"Zr 4d": {"electrons_per_atom": 2.8, "centre_eV": null, "lower_mark_eV": null, "upper_mark_eV": -0.6}, "Al 3p": {"electrons_per_atom": 2.4, "centre_eV": -1.78, "lower_mark_eV": -4.3, "upper_mark_eV": -0.7}, "C 2p": {"electrons_per_atom": 3.3, "centre_eV": -2.78, "lower_mark_eV": -4.2, "upper_mark_eV": -1.7}}, "states_at_the_fermi_level_per_eV_per_atom": 0.39, "mean_states_per_eV_per_atom_in_ranges_from_the_fermi_level": {"−1.5 to 0 eV": 0.46, "−0.3 to 0 eV": 0.36, "0 to 0.3 eV": 0.33, "0 to 1.5 eV": 0.33}, "shares_at_the_fermi_level_percent": {"Zr 4d": 79, "C 2p": 9, "Al 3p": 5, "the rest": 7}, "states_at_the_fermi_level_per_eV_per_atom_of_its_element": {"Zr 4d": 0.56, "Al 3p": 0.22, "C 2p": 0.097}}, "ground_state": {"method": "r²SCAN", "program": "our DFT code", "energy_above_hull_meV_per_atom": 25, "magnetic_order": "none"}, "notes_on_the_results": {"notes": ["Part of Zr 4d lies far down, among the s bands, which pull its lower mark down to −7.4 eV, and can pull its centre too, which comes out at −2.51 eV, so neither is given as a value.", "Within 1.5 eV of the Fermi level the density of states, per eV and atom and averaged over about 0.1 eV, is highest (0.76) at −1.15 eV. Within 1.5 eV of the Fermi level it is lowest (0.22) at +0.50 eV."]}, "run_times": {"this_property": ["Our DFT code, r²SCAN single point with density of states (22 atoms, 363 k-points, 1,600-point k-mesh for the density of states, spin-polarised): 4.6 min on 16 vCPUs (AMD EPYC)."]}}